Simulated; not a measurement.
{"formula": "WTe2", "space_group": "R3m", "property": "spontaneous polarisation and its reversal", "method": {"name": "r²SCAN+rVV10, with a search for a non-polar structure from which the Berry phase could be followed, at 0 K", "program": "The DFT code, with our own scripts for that search", "known_error": "In our tests on eight crystals a second program repeated the reference's energy within about 4 meV per atom, but those references all had sound paths to their crystals, and lay less than 200 meV per atom above them."}, "notes": ["The reference was relaxed with its symmetry held, and is given with its own axes, origin and order of sites.", "References were sought only in the crystal's primitive cell. An antipolar order that needs a larger cell wasn't tried, and could lie far lower, even below the crystal.", "The values leave out spin–orbit coupling.", "The remaining notes are on the crystal's structure and ground state.", "Without spin–orbit coupling, a narrow gap in r²SCAN+rVV10 of a compound of Sb, Te, Hg or Tl can be too wide as well as too narrow.", "With spin–orbit coupling a gap in r²SCAN+rVV10 is usually too narrow, so it needn't be nearer the real one than the gap without."], "caution": "Some of these results are doubtful; see the notes after them.", "structure": {"cell": {"a": 3.543, "c": 21.452}, "sites": [["W", "3a", 0, 0, 0], ["Te", "3a", 0, 0, 0.2496], ["Te", "3a", 0, 0, 0.4172]], "relaxed_in": "r²SCAN+rVV10", "starting_structure": "a calculated one from the Open Quantum Materials Database"}, "values": {"spontaneous_polarisation_μC_per_cm2": null, "switching_barrier_upper_bound_meV_per_atom": null, "polar_well_depth_upper_bound_meV_per_atom": null, "ideal_switching_field_upper_bound_MV_per_cm": null, "reference_energy_above_the_crystal_meV_per_atom": 185, "reference_structure": {"space_group": "R-3m", "cell": {"a": 3.51, "c": 21.156}, "sites": [["W", "3a", 0, 0, 0], ["Te", "6c", 0, 0, 0.2467]]}}, "ground_state": {"method": "r²SCAN+rVV10", "program": "dft", "energy_above_hull_meV_per_atom": 35, "magnetic_order": "none"}, "notes_on_the_results": {"notes": ["No polarisation or barrier is given. The reference is a non-polar structure halfway to the reversed crystal, but it has no gap, or one under 0.15 eV, in r²SCAN+rVV10 (whose gaps are usually too narrow). Each atom is taken straight to a nearby place of its kind in the reversed copy, so routes on which a group turns far, and most on which layers slide, aren't tried.", "With no path to it, a reference this high says little of how firmly the crystal is polar, and no depth is given for the polar well.", "The remaining notes are on the crystal's structure and ground state.", "The crystal lies 35 meV per atom above another structure of this formula, one from the Materials Project in space group Pmn2_1."]}, "run_times": {"this_property": ["r²SCAN+rVV10 relaxation (3 atoms, 144 k-points, 13 steps): 20 s on 4 vCPUs (Intel Xeon).", "r²SCAN+rVV10 relaxation, 2 runs (3 atoms): 10 s (540 k-points, 6 steps) and 22 s (2,888 k-points, 5 steps) on 16 vCPUs (AMD EPYC).", "Together these used 9.9 vCPU-minutes."]}}